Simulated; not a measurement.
{"formula": "Hf2MoAl3", "space_group": "R-3m", "property": "orbital make-up of the electronic states", "method": {"name": "r²SCAN, with Löwdin's projections of the states", "program": "our DFT code", "known_error": "In our tests on 61 crystals, our DFT code and VASP agreed within 0.05 eV on a centre and 1 point on a share nine times in ten, but another choice of orbitals often changes a share by 10 to 60% of itself, and typically moves a centre by 0.1 eV, or by 0.3 for an early metal's d and 0.7 for a metal's p."}, "notes": ["Our DFT code projects the states on free atoms' orbitals, made orthogonal by Löwdin's method, and our own script averages over energy, so counts and shares are approximate.", "A shell's centre is the mean energy of the middle 80% of its filled states, over all its element's atoms, and its marks are the means around their 10% and 90% points. Its count includes its share of the bonds, so a formally empty shell has one too.", "Energies are from the Fermi level, and states are counted down to −17 eV. A shell may have gaps between its marks, so its centre is a mean and needn't be a level. Weight in a distant band can pull a mark far out, and the centre too.", "Densities of states are of both spins, and are converged to about 5%, except beside narrow peaks and in dips. Those at the Fermi level are averaged over about 0.1 eV, so beside a steep edge they take in its tail.", "The rest of the states lies in shells that aren't named, such as most elements' outer s, or in no orbital, as between the atoms. Most metals' empty p shells aren't projected on, so their neighbours' counts and shares take in part of that weight.", "These states are calculated without spin–orbit coupling, which would split Hf 5d."], "values": {"filled_shells": {"Hf 5d": {"electrons_per_atom": 2.9, "centre_eV": -1.89, "lower_mark_eV": -5.0, "upper_mark_eV": -0.3}, "Mo 4d": {"electrons_per_atom": 5.5, "centre_eV": -2.06, "lower_mark_eV": -4.3, "upper_mark_eV": -0.6}, "Al 3p": {"electrons_per_atom": 2.3, "centre_eV": -3.39, "lower_mark_eV": -7.1, "upper_mark_eV": -0.9}}, "states_at_the_fermi_level_per_eV_per_atom": 0.61, "mean_states_per_eV_per_atom_in_ranges_from_the_fermi_level": {"−1.5 to 0 eV": 0.68, "−0.3 to 0 eV": 0.63, "0 to 0.3 eV": 0.58, "0 to 1.5 eV": 0.59}, "shares_at_the_fermi_level_percent": {"Hf 5d": 55, "Mo 4d": 21, "Al 3p": 15, "the rest": 9}, "states_at_the_fermi_level_per_eV_per_atom_of_its_element": {"Hf 5d": 1.01, "Mo 4d": 0.76, "Al 3p": 0.18}}, "structure": {"cell": {"a": 5.264, "c": 13.078}, "sites": [["Hf", "6c", 0, 0, 0.3715], ["Mo", "3a", 0, 0, 0], ["Al", "9d", 0.5, 0, 0.5]], "relaxed_in": "r²SCAN", "starting_structure": "a calculated one from the Alexandria database"}, "ground_state": {"method": "r²SCAN", "program": "our DFT code", "energy_above_hull_meV_per_atom": 0, "magnetic_order": "none"}, "notes_on_the_results": {"notes": ["Within 1.5 eV of the Fermi level the density of states, per eV and atom and averaged over about 0.1 eV, is highest (0.92) at −0.80 eV. It stays above half of that from −1.08 to +1.13 eV. Within 1.5 eV of the Fermi level it is lowest (0.35) at +1.30 eV."]}, "run_times": {"this_property": ["Our DFT code, r²SCAN single point with density of states (6 atoms, 8×8×8 k-mesh, 15×15×15 k-mesh for the density of states): 11 s on 16 vCPUs (AMD EPYC)."]}}